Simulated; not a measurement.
{"formula": "ZnMnF6", "space_group": "R-3", "property": "magnetocrystalline anisotropy and orbital moments", "method": {"name": "r²SCAN with spin–orbit coupling, in the projected form, by second variation", "program": "dft", "known_error": "On insulators with first-row d³ or high-spin d⁵ ions in our tests, it missed the measured anisotropy by up to 0.35 meV per magnetic atom. On eight of those in the DFT code, second variation missed by up to 0.13 meV, which was half of that crystal's measured value, and gave the wrong sign for one with a tiny anisotropy. r²SCAN has no unique form for spins that can tilt. On 60 random magnets with small cells, in the DFT code but with older PAW data and coarser k-meshes, the spin–orbit part in its multicollinear form, which we trust less, differed from the projected form's by a median of 21%, and had the other sign for 6. In the projected form, second variation came within 10% of self-consistent runs for 56 of the 58 of those that had both."}, "notes": ["The anisotropy is for 0 K, and includes the dipolar energy. We haven't tested the orbital moments against measurements.", "The remaining notes are on the crystal's structure and ground state.", "In our tests on five chlorides and bromides, the gap in r²SCAN with a U was up to 1.5 eV too narrow. We have tested no fluoride, whose gap may be several eV too narrow.", "r²SCAN+U can choose the wrong magnetic order, or give one to a crystal that really has none."], "caution": "Some of these results are doubtful; see the notes after them.", "structure": {"cell": {"a": 4.939, "c": 13.283}, "sites": [["Zn", "3a", 0, 0, 0], ["Mn", "3b", 0, 0, 0.5], ["F", "18f", 0.0207, 0.3823, 0.2457]], "relaxed_in": "r²SCAN+U (U = 1.7 eV on Mn)", "starting_structure": "a calculated one from the Materials Project"}, "values": {"anisotropy_constant_MJ_per_m3": -0.03, "anisotropy_energy_meV_per_magnetic_atom": -0.017, "easy_plane_at_right_angles_to": "c", "direction_is_clear_of_the_known_error": false, "spin_magnetisation_T": 0.37, "orbital_moments_μB": {"spins along c": {"Mn": -0.018}, "spins along a": {"Mn": -0.018}}}, "measured": ["Measured: saturation moment per atom 0.359 μB (LiSbF6 type, 4.2 K, magnetization vs 1/H)."], "ground_state": {"method": "r²SCAN+U", "program": "dft", "energy_above_hull_meV_per_atom": 0, "magnetic_order": "ferromagnetic"}, "notes_on_the_results": {"notes": ["Spin–orbit coupling is added to the collinear state by second variation. In r²SCAN the spin moments within atomic spheres are Mn 2.45, F 0.03 μB. This calculation leaves out the U, so its moments and gap differ from the ground state's. Without spin–orbit coupling, and on a rough k-mesh, the gap is about 3.1 eV.", "The spins come out lying in the plane at right angles to c. Along c they cost 0.0175 meV per magnetic atom more, so K = −0.0299 MJ/m³. K is less than semilocal functionals usually miss by in an insulator, so which direction is easier isn't settled.", "In meV per magnetic atom, the energy along a less that along c is made of −0.0154 from spin–orbit coupling in second variation and −0.0021 from the dipolar fields between the atoms (without a sample's shape). Half the change in each element's spin–orbit energy is Zn −0.0009, Mn −0.0135, F −0.0011. That splits what two elements cause together equally between them, and would add up to the first part if second order were exact.", "Orbital moments are means over a site's atoms, projected on orthogonalised (Löwdin) atomic orbitals, in second variation, and positive where parallel to the atom's spin.", "The anisotropy field 2|K|/M would be 0.201 T, but no field, magnetic hardness or energy product is given as a value, since K's sign isn't settled.", "The dipolar part is summed over the spin density of the run without spin–orbit coupling. It leaves out each atom's field on itself, taking an atom to be all the points that lie nearest to it. With touching spheres as the atoms, it would be −0.0024 meV per magnetic atom, in place of −0.0021.", "In its projected form, r²SCAN sees the spin density only along the direction that is being tested, so a tilt of the spins away from that direction has no exchange field.", "The finest k-mesh has 800 points, with a smearing of 0.05 eV. The directions are compared by their free energies at that smearing. The PAW data and the cutoff, of 627 eV, are the defaults of the DFT code."]}, "run_times": {"this_property": ["r²SCAN single point (8 atoms, 100 k-points, spin-polarised): 17 s on 4 vCPUs (Intel Xeon).", "NumPy and SciPy, dipolar sum over the spin density: 4 s on 4 vCPUs (Intel Xeon).", "r²SCAN single point with force-theorem magnetic anisotropy, continued from the converged state (8 atoms, 100 k-points, 800-point k-mesh for the non-self-consistent bands, spin-polarised): 58 s on 4 vCPUs (Intel Xeon).", "Together these used 5.3 vCPU-minutes."]}}